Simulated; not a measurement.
{"formula": "FeRh4Ir4", "space_group": "I4/mmm", "property": "plasma frequency and Fermi velocity", "method": {"name": "r²SCAN", "program": "The DFT code and BoltzTraP2 26.3.1", "known_error": "In our tests on 28 metals, its plasma frequencies missed the measured ones by 13% in the median and were mostly too high, most of all in the magnets Fe and FeSn, at 1.7 and 2.6 times the measured."}, "notes": ["BoltzTraP2 interpolated the bands from 2730 irreducible k-points. The sums over the Fermi surface are at 300 K, without spin–orbit coupling. The plasma frequency is Drude's, unscreened. All electrons are taken to have one mean free path λ, which isn't calculated. Correlations that make electrons heavier are left out.", "These are the figures of the magnetic order that is given, and can change much with that order.", "The remaining notes are on the crystal's structure and ground state.", "r²SCAN puts the magnetic metals Cr, Fe and Co too low in energy beside many of their compounds, so one that has been made can seem unstable, most of all where that element is among its competing phases.", "r²SCAN can give a metal moments that are too large, or that the real one lacks, and can choose the wrong order."], "structure": {"cell": {"a": 8.077, "c": 3.799}, "sites": [["Fe", "2a", 0, 0, 0], ["Rh", "8i", 0.3298, 0, 0], ["Ir", "8h", 0.3347, 0.3347, 0]], "relaxed_in": "r²SCAN", "starting_structure": "a calculated one from the Alexandria database"}, "values": {"plasma_frequency_eV": 5.03, "rms_fermi_velocity_1e5_m_per_s": 3.48, "resistivity_times_mean_free_path_1e-16_ohm_m2": 7.59, "lowest_plasma_frequency_eV": 4.73, "highest_plasma_frequency_eV": 5.58, "resistivity_times_mean_free_path_along_best_axis_1e-16_ohm_m2": 6.14, "resistivity_times_mean_free_path_along_worst_axis_1e-16_ohm_m2": 8.61, "spin_polarisation_of_current_percent": -6}, "ground_state": {"method": "r²SCAN", "program": "dft", "energy_above_hull_meV_per_atom": 23, "magnetic_order": "ferromagnetic"}, "notes_on_the_results": {"notes": ["The plasma frequency is 4.73 eV in the ab plane and 5.58 along c, with a root mean square of 5.03.", "The resistivity times λ is 8.61 × 10⁻¹⁶ Ω m² in the ab plane and 6.14 along c, with a harmonic mean of 7.59.", "The mean plasma frequency is 3.44 eV for the majority spin and 3.67 eV for the minority spin, which add in squares. In these sums the two spins have 0.60 and 0.50 states per eV and atom, with root-mean-square velocities of 3.22 and 3.77 × 10⁵ m/s. With one relaxation time, the current's spin polarisation is 6%, in favour of the minority spin."]}, "run_times": {"this_property": ["r²SCAN single point with band energies, 16 runs (9 atoms, 648 k-points, spin-polarised): from 14 s (bands at 78 k-points) to 33 s (bands at 320 k-points) on 16 vCPUs (AMD EPYC), summing to 6.4 min.", "BoltzTraP2, band interpolation and Boltzmann transport, 5 runs (9 atoms, 24 bands): from 7 s (78 irreducible k-points) to 75 s (2,730 irreducible k-points) on 4 vCPUs (AMD EPYC), summing to 1.9 min.", "Together these used 1.8 vCPU-hours."]}}